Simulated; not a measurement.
{"formula": "CaMgAgSn2", "space_group": "I-4m2", "property": "Mössbauer parameters", "of": {"nucleus": "119Sn"}, "method": {"name": "r²SCAN", "program": "dft", "known_error": "In our tests its isomer shifts missed 27 measured ones by 0.12 mm/s on average, and its splittings were typically a quarter off, and too large for tin(II)."}, "notes": ["The parameters are for atoms at rest. Velocities are for the γ ray of 23.87 keV. The splitting has the sign of eQVzz, for the excited level's tabulated quadrupole moment Q of −132 mb (Stone, IAEA, INDC(NDS)-0833, 2021).", "The isomer shift is against CaSnO₃ or SnO₂, from the density at the nucleus by a straight line that is fitted to the measured shifts of 27 sites. How well it ranks similar crystals hasn't been tested.", "Spin–orbit coupling is left out, which can move the gradients at and beside Sn. In our tests it moved some heavy elements' by next to nothing, and Bi's in Bi₂Se₃ by over half."], "values": {"sites": {"Sn": {"isomer_shift_mm_per_s": 1.87, "quadrupole_splitting_mm_per_s": 0.89, "Vzz_1e21_V_per_m2": -9.92, "asymmetry": 0.7, "Vzz_axis": "at right angles to c"}}}, "structure": {"cell": {"a": 4.522, "c": 12.377}, "sites": [["Ca", "2a", 0, 0, 0], ["Mg", "2c", 0, 0.5, 0.25], ["Ag", "2d", 0, 0.5, 0.75], ["Sn", "4e", 0, 0, 0.3879]], "relaxed_in": "r²SCAN", "starting_structure": "a calculated one from the Alexandria database"}, "ground_state": {"method": "r²SCAN", "program": "dft", "energy_above_hull_meV_per_atom": 25, "magnetic_order": "none"}, "notes_on_the_results": {"notes": ["By Löwdin's projections, Sn's valence shell holds 1.52 s and 3.57 p electrons, of which the p orbital along the axis of Vzz holds 1.34 electrons, and the two across it 1.12 each on average. These counts move charge from anions to cations, so they compare only between sites with like neighbours, and to about 0.03 electron. In our tests such counts followed large changes of a gradient, but not always those of about 10%. In a few test crystals an s electron was worth about +3.6 mm/s of shift, and a p electron −0.4."]}, "run_times": {"this_property": ["r²SCAN single point with electric field gradients, 2 runs (5 atoms): 16 s (1,600 k-points) and 26 s (3,200 k-points) on 4 vCPUs (AMD EPYC).", "r²SCAN single point (5 atoms, 800 k-points): 15 s on 4 vCPUs (AMD EPYC).", "Together these used 3.8 vCPU-minutes."]}}